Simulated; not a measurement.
{"formula": "Ta2NiSi2", "space_group": "C2/m", "property": "relaxed structure and formation energy", "method": {"name": "r²SCAN", "program": "dft", "known_error": "On alloys and other crystals with few anions or none in our tests, it missed measured formation enthalpies by 0.05 eV per atom and volumes by 1.5% on average. Its competing phases and elements may have used one too. Put on one zero, their energies agreed within 0.13 meV per atom in nine of ten, but about one magnetic run in fifty ended in another state."}, "notes": ["A learned potential took the relaxation's first steps, and DFT finished it. No distortion of lower symmetry was looked for, except any that an order of spins or orbitals brings, so the crystal may be unstable against one.", "The values with spin–orbit coupling rest on a further run, with no atom moved. All the others leave it out.", "The hull is built from a list of measured and predicted phases of these elements, in the same method. Most of those were relaxed by a learned potential and then loosely by DFT, which in a few left the potential's cell as it was.", "In our tests the cohesive energies of 22 transition metals missed by 0.4 eV per atom on average, and a compound carries its elements' errors in proportion.", "The states at the Fermi level are averaged over about 0.1 eV.", "A label such as Ta1 counts that element's sites, in the structure's order.", "The formation energy is relative to bcc Ta, ferromagnetic fcc Ni and diamond Si."], "structure": {"cell": {"a": 9.475, "b": 3.684, "c": 9.066, "beta": 117.96}, "sites": [["Ta", "4i", 0.015, 0, 0.1779], ["Ta", "4i", 0.1937, 0, 0.6031], ["Ni", "4i", 0.2909, 0, 0.1537], ["Si", "4i", 0.3534, 0, 0.9372], ["Si", "4i", 0.4761, 0, 0.615]], "relaxed_in": "r²SCAN", "before_relaxation": {"source": "a calculated one from the Open Quantum Materials Database", "space_group": "C2/m", "cell": {"a": 9.55, "b": 3.707, "c": 9.103, "beta": 118.06}, "sites": [["Ta", "4i", 0.0156, 0, 0.1784], ["Ta", "4i", 0.1938, 0, 0.6026], ["Ni", "4i", 0.2909, 0, 0.153], ["Si", "4i", 0.3541, 0, 0.9365], ["Si", "4i", 0.4754, 0, 0.6147]]}}, "values": {"formation_energy_eV_per_atom": -0.665, "energy_above_hull_meV_per_atom": 34, "cohesive_energy_eV_per_atom": 6.64, "band_gap_eV": 0.0, "states_at_fermi_level_per_eV_per_atom": 0.14, "unenhanced_sommerfeld_coefficient_mJ_per_K2_per_mol_of_atoms": 0.32, "density_g_per_cm3": 11.33, "volume_Å3_per_atom": 13.97, "magnetic_order": "none", "formation_energy_with_spin_orbit_eV_per_atom": -0.666, "band_gap_with_spin_orbit_eV": 0.0, "states_at_fermi_level_with_spin_orbit_per_eV_per_atom": 0.11, "dimensions_of_bonding": 3, "is_polar": false, "nearest_neighbours_Å": {"Ni–Si": 2.21, "Ta–Si": 2.6}, "neighbours": {"Ta1": "6 Si (2 at 2.60, 2 at 2.69 and 2 at 2.71 Å), 4 Ni (1 at 2.72, 2 at 2.74 and 1 at 3.04 Å) and 5 Ta at 3.10 to 3.41 Å [1 more Si at 3.14 Å]", "Ta2": "6 Si (3 at 2.63, 1 at 2.68 and 2 at 2.80 Å), 2 Ni at 2.82 Å and 7 Ta at 3.13 to 3.41 Å", "Ni": "4 Si (2 at 2.21, 1 at 2.22 and 1 at 2.30 Å) and 6 Ta at 2.72 to 3.04 Å", "Si1": "3 Ni (2 at 2.21 and 1 at 2.30 Å), 1 Si at 2.46 Å and 5 Ta (1 at 2.68, 2 at 2.69 and 2 at 2.71 Å)", "Si2": "1 Ni at 2.22 Å, 1 Si at 2.33 Å and 7 Ta (2 at 2.60, 3 at 2.63 and 2 at 2.80 Å)"}, "shortest_distances_of_other_pairs_Å": {"Ni–Ni": 3.12}, "lowest_mixture_of_other_formulas": [{"formula": "TaNiSi", "space_group": "Pnma", "share_of_atoms": 0.6, "formation_energy_eV_per_atom": -0.715, "structure_is_from": "the Materials Project"}, {"formula": "Ta5Si3", "space_group": "I4/mcm", "share_of_atoms": 0.229, "formation_energy_eV_per_atom": -0.669, "structure_is_from": "the Materials Project"}, {"formula": "TaSi2", "space_group": "P6_422", "share_of_atoms": 0.171, "formation_energy_eV_per_atom": -0.46, "structure_is_from": "the Materials Project"}], "energy_above_that_mixture_meV_per_atom": -4}, "notes_on_the_results": {"notes": ["The crystal lies 34 meV per atom above another structure of this formula, one from our own calculations in space group C2/c. That structure has a formation energy of −0.698 eV per atom and 13.8 Å³ per atom, and is listed with 10 atoms in its primitive cell. On its own mesh of k-points, that structure's gap is zero in r²SCAN.", "The relaxed crystal is itself among the listed phases, one from OQMD.", "No lower state came from starting with parallel spins.", "It has no gap, as the valence and conduction bands overlap, by at least 0.50 eV.", "With spin–orbit coupling it has no gap, as the valence and conduction bands overlap by at least 0.28 eV. Without it there is none, as they overlap by at least 0.50 eV. The two overlaps come from different k-points, so a change in them needn't all be the coupling's."]}, "run_times": {"relaxation_and_ground_state": ["The learned potential PET-OMat, first guess at the structure, which DFT may not use (10 atoms): 8 s on 4 vCPUs (Intel Xeon).", "r²SCAN single point, 5 runs (10 atoms): from 9 s (240 k-points, light settings) to 29 s (800 k-points) on 4 vCPUs, summing to 67 s.", "r²SCAN relaxation, 2 runs (10 atoms): 9 s (128 k-points, 5 steps) and 18 s (288 k-points, 4 steps) on 4 vCPUs (Intel Xeon 6975P-C).", "r²SCAN single point with band energies, 4 runs (10 atoms, 384 k-points): from 12 s (bands at 15 k-points) to 69 s (bands at 1,566 k-points) on 4 vCPUs, summing to 2.8 min.", "r²SCAN single point with density of states (10 atoms, 144 k-points, 1,152-point k-mesh for the density of states): 16 s on 4 vCPUs (Intel Xeon 6975P-C).", "r²SCAN+SOC single point with density of states (10 atoms, 144 k-points, 1,152-point k-mesh for the density of states): 18 s on 16 vCPUs (AMD EPYC).", "r²SCAN+SOC single point with band energies (10 atoms, 144 k-points, bands at 14 k-points): 20 s on 4 vCPUs (AMD EPYC 9R45).", "Together these used 25 vCPU-minutes."]}}